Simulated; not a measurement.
{"formula": "Ge5Te4Se", "space_group": "I4/mmm", "property": "surface energy and work function", "of": {"face": "(1 0 7)", "terminations": ["Ge, with Ge at 0.50 Å, Te at 1.39 Å, Ge at 1.70 Å, Se at 1.97 Å and Te at 2.55 Å beneath it as cut", "Ge, with Ge at 1.25 Å, Te at 1.43 Å, Te at 2.06 Å and Te at 2.64 Å beneath it as cut"]}, "method": {"name": "r²SCAN+rVV10 on a slab", "program": "dft", "known_error": "In our r²SCAN tests, work functions were 0.2 eV too low on average and up to 0.7 (37 faces of 16 crystals), and five elements' mean surface energies within 21% of measurement; compounds' are untested."}, "notes": ["The surface stress is rough: in our test on one face of a metal, it went from 0.8 to 1.9 N/m with the mesh and the thickness.", "The cut isn't flat, but goes round some atoms.", "The cut breaks 17.5 Ge–Te (2.92 to 3.03 Å) and 2.3 Ge–Se (2.94 Å) bonds per nm², for the two new faces together.", "The slab's two sides differ, so its energy and stress are their means, and any pair of numbers is in the order of the terminations.", "The slab is bare and stoichiometric. A learned potential (PET-OMat) chose its cut and starting positions, from which r²SCAN+rVV10 relaxed it, with its middle held. A reconstruction may have been missed, and no other thickness was tried.", "The values leave out spin–orbit coupling."], "caution": "Some of these results are doubtful; see the notes after them.", "values": {"mean_surface_energy_J_per_m2": 0.45, "work_function_eV": null, "mean_tensile_surface_stress_averaged_over_directions_N_per_m": 0.2, "outer_atoms_move_out_from_slab_middle_A": [{"Ge": -0.26}, {"Ge": -0.25}]}, "structure": {"cell": {"a": 4.158, "c": 29.33}, "sites": [["Ge", "2a", 0, 0, 0], ["Ge", "4e", 0, 0, 0.2013], ["Ge", "4e", 0, 0, 0.4046], ["Te", "4e", 0, 0, 0.0994], ["Te", "4e", 0, 0, 0.3012], ["Se", "2b", 0, 0, 0.5]], "relaxed_in": "r²SCAN+rVV10", "starting_structure": "a calculated one from the Materials Project", "slab": {"atoms": 40, "thickness_A": 11.8, "surface_cell": {"a": 4.16, "b": 20.77, "gamma": 95.7}}}, "ground_state": {"method": "r²SCAN+rVV10", "program": "dft", "energy_above_hull_meV_per_atom": 70, "magnetic_order": "none"}, "notes_on_the_results": {"notes": ["The crystal has next to no gap, but the slab has one of 0.24 eV, and its Fermi level is taken at the middle of that. So its levels are unreliable, and aren't given as values.", "Relaxed in a learned potential, the crystal itself gains a little by distorting, which may have lowered this surface energy by up to 0.03 J/m².", "Another cut of this face, which the learned potential puts about as low or lower, wasn't calculated to the end or failed a check.", "The remaining notes are on the crystal's structure and ground state.", "In r²SCAN+rVV10, a gap as narrow as this crystal's is often half the real one, or less."]}, "run_times": {"this_property": ["The learned potential PET-OMat, first guess at the structure, which DFT may not use (10 atoms): 10 s on 4 vCPUs (AMD EPYC).", "The learned potential PET-OMat, screening and relaxations of candidate slabs, 4 runs (at most 128 atoms): from 40 s (1 face) to 5.2 min (14 faces) on 16 vCPUs (AMD EPYC), summing to 9.7 min.", "r²SCAN+rVV10 relaxation in a fixed cell, 7 runs (cell with vacuum): from 93 s (50 atoms, 14 k-points, 6 steps) to 6.9 min (100 atoms, 8 k-points, 5 steps) on 16 vCPUs, summing to 21 min.", "r²SCAN+rVV10 single point, 12 runs: from 36 s (10 atoms, 1,250 k-points) to 7.1 min (100 atoms, 15 k-points, cell with vacuum) on 16 vCPUs (AMD EPYC), summing to 29 min.", "r²SCAN+rVV10 single point with band energies, 6 runs (cell with vacuum): from 2.2 min (40 atoms, 39 k-points, bands at 14 k-points) to 9.5 min (100 atoms, 15 k-points, bands at 10 k-points) on 16 vCPUs (AMD EPYC), summing to 27 min.", "Together these used 23 vCPU-hours.", "These runs were for 7 cuts of its faces together."]}}